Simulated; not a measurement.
{"step": "cyclo[CCH(O)CHCHCHCH]* + O* → cyclo[CCH(O)CCHCHCH]* + OH*", "face": "Mo(111)", "about": "Part of a network of reactions for the thermal atomic layer deposition of Mo on itself. The slab was cut from the crystal at rev-vdW-DF2's lattice (a = 3.149 Å), and is 9.7 Å thick, with its lowest 50% of atoms held. In rev-vdW-DF2 its surface energy is 8% above that of the lowest face that was tried, (110). In rev-vdW-DF2's tests of this slab with Cl, CO and an adatom, a finer k-mesh than the energies' moved an energy of adsorption by up to 0.03 eV (1.5%), a wider cell (where the site was the same) by 0.010 eV (0.6%), and more held layers by 0.06 eV (3.7%), where the percentages are of those energies' mean size.", "method": "Plane-wave PAW DFT in our DFT code. rev-vdW-DF2 made the structures and vibrations, from starts that learned potentials proposed, and r²SCAN+rVV10, optB88-vdW and RPBE are single points on those structures. optB88-vdW is close kin to rev-vdW-DF2, so their agreement shows little, and RPBE has no dispersion, so it binds large fragments too weakly. A star marks what is adsorbed. Each fragment is alone in its cell on a clean face, where a film that grows is crowded and rough. Energies are electronic, with no zero-point energy unless they say so. The slab is Mo84, with its lowest 42 atoms held, in a cell of 1.20 nm² by 25 Å, with a dipole correction. Its k-mesh is 2×2 shifted for structures and 3×3 shifted for energies, which are extrapolated from a Gaussian smearing of 0.2 eV. Each energy had a search for lower electronic states. rev-vdW-DF2's also tested for a magnet, and the other methods have spin only where it found one. Wavenumbers are with the slab held still, so by the reduced mass the stretch of a bond to one of its atoms is too low, by up to about half where that atom is much the lighter. Reactants and products are each at their lowest found, and apart, from runs that aren't among those timed here. Atoms count as bonded within 1.22 times the sum of their covalent radii plus 0.1 Å, and hollows of different stacking aren't told apart.", "search": "The learned potential PET-MAD began 18 scans and 40 guesses with the bonds half made, and refined the lowest, which it also tried at 24 other places. Another learned potential climbed from 32 copies of the lowest tops. DFT tried 2 of the lowest paths, and a lower one may exist. Moves between sites and conformers are taken to be faster than the step. One calculator jumped between all these structures, which is the likely cause of any warning on its trajectory's energy.", "known_errors": ["Against 15 barriers of small molecules on Ru, Rh, Ir and NiAl, derived from measurements (three are those of functionals that match molecular beams, one of them RPBE), the mean absolute error was 0.41 eV (46% of the mean size) in rev-vdW-DF2, 0.50 (55%) in r²SCAN+rVV10, 0.35 (39%) in optB88-vdW and 0.16 (18%) in RPBE. On average rev-vdW-DF2 put the 7 from the gas 0.56 eV (77%) too low, the 5 splittings on the surface 0.29 eV (31%) too low and the 3 recombinations 0.28 eV (22%) too high. In rev-vdW-DF2, 29 differences between them of over 0.2 eV (0.87 on average) were 58% off, and 86% had the right sign. So rev-vdW-DF2 missed our pass mark (0.2 eV and 25%, with differences under 50% off and 85% right in sign). RPBE met it. Trends between faces are barely tested. No measured case had a halogen, a precursor or a large ligand, or was on Mo or a silicide.", "A random 162 steps were searched again on PET-MAD alone, about three times as hard and from another seed. In rev-vdW-DF2 its top was over 0.1 eV lower (about 14% of a typical barrier) in 24, and that much higher in 11. Only 10 of the lower ones were converged saddles that lead to the products, and those were at most 0.5 eV lower.", "As a test of the program alone, VASP made r²SCAN+rVV10 single points on the same structures for 1099 steps of smaller fragments without spin. Its barriers differed from our DFT code's by a mean 0.004 eV (0.6% of their mean size), and by at most 0.03."], "outcome": "The top is a saddle that was converged on DFT's forces, with a negative curvature along its mode. DFT relaxations from its two sides gave the structures before and after it. Those could stop at 0.05 eV/Å, so either may be a shelf and no true minimum.", "top_above_the_reactants_eV": {"rev-vdW-DF2": 1.57, "r²SCAN+rVV10": 1.66, "optB88-vdW": 1.56, "RPBE": 1.4, "range": "0.26 eV, 17% of their mean size (0.10 eV without RPBE)"}, "reaction_energy_eV": {"rev-vdW-DF2": 0.47, "r²SCAN+rVV10": 0.47, "optB88-vdW": 0.46, "RPBE": 0.2, "range": "0.27 eV, 68% of their mean size (0.01 eV without RPBE)", "signs": "agree"}, "rates": {"about": "By transition-state theory, at kT/h over the highest in free energy of the top and the two sides, with no tunnelling, diffusion or count of equivalent paths. Where two fragments meet, a constant is per site, and is to be multiplied by both coverages. The adsorbate's atoms vibrate harmonically on a rigid slab, with imaginary modes and those under 50 cm⁻¹ raised to that, which understates the entropy of what is loosely bound.", "°C": [200, 300, 400], "forward": {"rev-vdW-DF2_zero_point_change_to_the_top_eV": -0.13, "rev-vdW-DF2_prefactor_over_the_top_at_300_°C_per_s": "2.3e+13", "log10_rate_constant_per_s": {"rev-vdW-DF2": [-2.1, 0.7, 2.6], "r²SCAN+rVV10": [-3.1, -0.2, 1.9], "optB88-vdW": [-2.0, 0.8, 2.7], "RPBE": [-0.3, 2.1, 3.8], "range": [2.8, 2.3, 1.9], "range_without_RPBE": [1.1, 1.0, 0.8]}}, "backward": {"rev-vdW-DF2_zero_point_change_to_the_top_eV": -0.13, "rev-vdW-DF2_prefactor_over_the_top_at_300_°C_per_s": "5.2e+12", "log10_rate_constant_per_s": {"rev-vdW-DF2": [2.5, 4.3, 5.5], "r²SCAN+rVV10": [1.4, 3.4, 4.8], "optB88-vdW": [2.4, 4.2, 5.5], "RPBE": [1.3, 3.3, 4.7], "range": [1.2, 1.0, 0.8], "range_without_RPBE": [1.1, 0.9, 0.7]}}}, "in_rev-vdW-DF2": {"apart": {"cyclo[CCH(O)CHCHCHCH]*": "O to 2 Mo; C to 1 Mo (×2); C to 2 Mo (×4)", "O*": "O to 4 Mo", "OH*": "O to 2 Mo", "cyclo[CCH(O)CCHCHCH]*": "O to 2 Mo; C to 3 Mo (×2); C to 1 Mo (×3)"}, "along_the_path": {"before": {"eV_against_the_top_on_the_structures_mesh": -0.95, "parting_C11–H12_Å": 1.09, "forming_H12–O13_Å": 2.09, "bonded": "O to 2 Mo (×2); C to 2 Mo (×2); C to 1 Mo (×3)"}, "top": {"eV_against_the_top_on_the_structures_mesh": 0.0, "parting_C11–H12_Å": 1.43, "forming_H12–O13_Å": 1.17, "bonded": "O to 2 Mo (×2); C to 3 Mo; C to 2 Mo (×2); C to 1 Mo (×2); H to 1 Mo"}, "after": {"eV_against_the_top_on_the_structures_mesh": -0.55, "parting_C11–H12_Å": 2.88, "forming_H12–O13_Å": 0.98, "bonded": "O to 2 Mo (×2); C to 3 Mo (×2); C to 1 Mo (×3)"}}, "at_the_top": {"bonds_to_the_slab_Å": {"O1–Mo(s)": [2.1, 2.19], "C4–Mo(s)": [2.18, 2.37, 2.7], "C5–Mo(s)": [2.45, 2.66], "C7–Mo(s)": [2.36], "C9–Mo(s)": [2.26], "C11–Mo(s)": [2.33, 2.37], "H12–Mo(s)": [2.15], "O13–Mo(s)": [1.95, 2.18]}, "own_bonds_Å": {"O1–C2": 1.45, "C2–C4": 1.54, "C4–C5": 1.44, "C5–C7": 1.44, "C7–C9": 1.42, "C2–C11": 1.52, "C9–C11": 1.45, "H12–O13": 1.17}, "bader_charge_e": -2.63, "bader_charges_e": {"O1": -1.1, "C2": 0.47, "C4": -0.5, "C5": -0.18, "C7": -0.14, "C9": -0.15, "C11": -0.52, "O13": -1.1}, "work_function_eV": {"clean": 4.27, "with_it": 4.12}, "d_band_centre_of_the_bonded_atoms_when_clean_eV": -0.14, "largest_move_of_a_slab_atom_Å": 0.23, "wavenumbers_cm-1": "1243i 113 133 156 205 252 288 294 324 358 414 467 486 534 564 586 640 726 779 801 836 922 960 969 985 1035 1104 1148 1187 1202 1269 1281 1325 1356 1398 2864 2944 3071 3102", "structure_Å": "O1 0.00 0.00 1.19; C2 1.32 0.18 1.76; H3 1.15 0.30 2.85; C4 2.08 1.42 1.27; C5 3.39 1.50 1.87; H6 3.88 2.48 1.99; C7 4.03 0.37 2.48; H8 4.96 0.50 3.04; C9 3.48 -0.92 2.26; H10 4.03 -1.82 2.55; C11 2.24 -1.00 1.50; H12 2.08 -2.42 1.63; O13 2.39 -3.50 1.31; Mo(s) -0.99 0.68 -0.64; Mo(s) -0.20 -1.76 0.06; Mo(s) 3.19 2.14 -0.70; Mo(s) 0.71 2.61 0.06; Mo(s) 3.97 -0.17 0.18; Mo(s) 2.36 -2.28 -0.49; Mo(s) 3.18 -4.79 0.08"}}, "run_times": ["a search for a fragment's poses with the learned potential PET-MAD (96 atoms): 1,077 s on 16 vCPUs (Intel Xeon).", "a search for a step's saddles with the learned potential PET-MAD (97 atoms): 2,244 s on 16 vCPUs (Intel Xeon).", "rev-vdW-DF2 search for a saddle and its ends in our DFT code, with the learned potential PET-MAD choosing the steps (97 atoms): 3,795 s on 16 vCPUs (Intel Xeon).", "rev-vdW-DF2 relaxation of a slab in our DFT code (84 atoms): 71 s on 16 vCPUs (Intel Xeon).", "rev-vdW-DF2 single point on a slab in our DFT code, with a search for lower electronic states, 3 runs (84 to 97 atoms): 55 to 929 s each on 16 vCPUs (AMD EPYC, Intel Xeon).", "r²SCAN+rVV10 single point on a slab in our DFT code, with a search for lower electronic states, 2 runs (84 to 97 atoms): 183 to 302 s each on 16 vCPUs (AMD EPYC, Intel Xeon).", "optB88-vdW single point on a slab in our DFT code, with a search for lower electronic states, 2 runs (84 to 97 atoms): 81 to 98 s each on 16 vCPUs (AMD EPYC, Intel Xeon).", "RPBE single point on a slab in our DFT code, with a search for lower electronic states, 2 runs (84 to 97 atoms): 168 to 179 s each on 16 vCPUs (Intel Xeon).", "searches for saddles and their ends with a learned potential, and not DFT (97 atoms): 25 s on one shared H100.", "rev-vdW-DF2 force constants of an adsorbate by finite differences in our DFT code, 3 runs (97 atoms): 471 to 767 s each on 16 vCPUs (AMD EPYC)."]}